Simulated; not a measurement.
{"formula": "LaAcFeN3", "space_group": "P2_1/m", "property": "refractive index and optical absorption", "method": {"name": "r²SCAN by independent particles, moved to HSE06's gap, without excitons, local fields, phonons or spin–orbit coupling", "program": "dft", "known_error": "We have no test on magnets, and in our tests on 54 other crystals with direct gaps over 1.2 eV, it missed the refractive index measured below the gap by 3% on average."}, "notes": ["HSE06 can open a false gap in a magnetic chalcogenide, pnictide or intermetallic compound of V, Cr, Fe, Co or Ni that is really a metal, or make a real gap far too wide: in one of our tests three times the measured one.", "The onsets share the error of HSE06's gap. In our tests on 44 magnetic insulators of 3d metals, HSE06 missed the measured gap, mostly an edge of absorption, by 0.7 eV on average, and was usually too wide.", "The remaining notes are on the crystal's structure and ground state.", "r²SCAN can choose the wrong magnetic order, or give one to a crystal that really has none."], "caution": "Some of these results are doubtful; see the notes after them.", "structure": {"cell": {"a": 7.594, "b": 3.615, "c": 7.915, "beta": 99}, "sites": [["La", "2e", 0.1819, 0.25, 0.1339], ["Fe", "2e", 0.5956, 0.25, 0.5784], ["Ac", "2e", 0.1884, 0.25, 0.675], ["N", "2e", 0.4983, 0.25, 0.3469], ["N", "2e", 0.8441, 0.25, 0.6153], ["N", "2e", 0.8634, 0.25, 0.0998]], "relaxed_in": "r²SCAN", "starting_structure": "a calculated one from the Alexandria database"}, "values": {"refractive_index_at_long_wavelengths": 2.81, "electronic_permittivity": 7.9, "refractive_index_at_589_nm": 3.31, "refractive_index_at_589_nm_by_polarisation": {"at 23° from c": 2.98, "along b": 3.39, "at 32° from a": 3.56}, "birefringence_at_long_wavelengths": 0.35, "birefringence_at_589_nm": 0.573, "abbe_number": null, "onset_of_direct_absorption_at_1_per_μm_eV": 1.85, "onset_above_band_gap_eV": 0.37, "onset_of_direct_absorption_at_10_per_μm_eV": 2.01, "direct_absorption_at_589_nm_per_μm": 15, "efficiency_of_an_ideal_solar_cell_0.5_μm_thick_by_direct_absorption_percent": 22.2}, "ground_state": {"method": "r²SCAN", "program": "dft", "energy_above_hull_meV_per_atom": 131, "magnetic_order": "antiferromagnetic"}, "notes_on_the_results": {"notes": ["Every transition is moved up by 0.81 eV, which makes the least direct gap 1.61 eV, as in HSE06. The band gap in HSE06 is 1.48 eV, and without phonons nothing is absorbed between the two.", "The transition across r²SCAN's least direct gap, at Γ, is weak: its Kane energy 2|p|²/m is 0.05 eV, as a mean over polarisations. No transition at that point up to 3.0 eV higher has a mean Kane energy of 1 eV.", "Some polarisation reaches 1 per μm at 1.79 eV, and at 1.87 eV all of them do, a spread of 0.08 eV. The first polarisation lies at 42° from a and the last at 22° from c, 79° apart.", "Up to 9 eV, the mean ε₂, smoothed by 0.1 eV, has peaks of 6.3 at 3.2 eV, 6.4 at 5.6 eV and 6.5 at 8.4 eV.", "Light of 589 nm lies above the direct gap, so the index there is the real part of a complex one, which we haven't tested and which can change fast with the wavelength. The mean index doesn't rise from 656 nm to 486, where it is 3.54 and 2.99, so it has no Abbe number.", "Sunlight (AM1.5G) offers 29.8 mA/cm² above the band gap of 1.48 eV, of which a film 500 nm thick on a mirror, with no reflection at its front, absorbs 20.6 by direct transitions. With only the radiative loss of a perfect absorber with that gap, a film's efficiency would be 22.2%. That is as uncertain as the absorption near the edge.", "The shift exceeds the gap that it corrects, so the strength of the absorption near the edge is uncertain. Where that absorption is strong, the index is uncertain too, even at long wavelengths. In a magnet one shift for all transitions is crude, and those within an ion's own shell, which colour many such crystals, are missing. r²SCAN misplaces the f levels of La, so the transitions from or to them are unreliable.", "The remaining notes are on the crystal's structure and ground state.", "Without a U, the gap in r²SCAN of a compound with moments on an open d shell can be several times too narrow."]}, "run_times": {"this_property": ["HSE06 single point with band energies (12 atoms, 36 k-points, bands at 8 k-points, spin-polarised): 94 s on 32 vCPUs (Intel Xeon).", "r²SCAN single point with independent-particle optics, 2 runs (12 atoms, 180 k-points, spin-polarised): 2.0 min (1 k-point for the optics, 75 empty bands) and 18 min (101 empty bands, k·p interpolation between the k-points) on 16 vCPUs (Intel Xeon).", "Together these used 6.3 vCPU-hours."]}}